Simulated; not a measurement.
{"formula": "BiSc2NbO8", "space_group": "Cmmm", "property": "effective masses", "method": {"name": "r²SCAN without spin–orbit coupling or phonons, as the bare bands' conductivity masses, averaged over each edge's carriers at 300 K", "program": "The DFT code and BoltzTraP2 26.3.1"}, "notes": ["A carrier's mass is the harmonic mean over directions.", "The distance to the next band is the least at one k-point, among the states within 0.1 eV of the edge.", "Spin–orbit coupling on its heavy atoms can change the masses markedly."], "caution": "Some of these results are doubtful; see the notes after them.", "structure": {"cell": {"a": 6.667, "b": 6.891, "c": 6.461}, "sites": [["Bi", "2a", 0, 0, 0], ["Sc", "4l", 0, 0.5, 0.258], ["Nb", "2d", 0, 0, 0.5], ["O", "4g", 0.3053, 0, 0], ["O", "4h", 0.2949, 0, 0.5], ["O", "8n", 0, 0.1912, 0.2631]], "relaxed_in": "r²SCAN", "starting_structure": "a calculated one from the Alexandria database"}, "values": {"electron_mass_mₑ": 0.53, "electron_masses_by_direction_mₑ": {"along c": 0.38, "along a": 0.39, "along b": 2.5}, "electron_density_of_states_mass_mₑ": 0.67, "effective_density_of_conduction_states_at_300_K_per_cm3": 1.4e+19, "conduction_bottom_at": "Γ", "distance_to_the_next_conduction_band_eV": 2.9, "hole_mass_mₑ": 2.0, "hole_masses_by_direction_mₑ": {"along b": 1.9, "along a": 2.0, "along c": 2.0}, "hole_density_of_states_mass_mₑ": 1.9, "effective_density_of_valence_states_at_300_K_per_cm3": 6.6e+19, "valence_top_at": "Γ", "distance_to_the_next_valence_band_eV": 0.51}, "ground_state": {"method": "r²SCAN", "program": "dft", "energy_above_hull_meV_per_atom": 66, "magnetic_order": "none"}, "notes_on_the_results": {"notes": ["The gap of these bands, 0.88 eV, is well under HSE06's with spin–orbit coupling, 1.90, so their edges may be other states than the real ones, or have other shapes.", "The remaining notes are on the crystal's structure and ground state.", "At its size, the gap in r²SCAN is typically 20 to 40% too narrow, by our tests, and can be under half the real one."], "on_the_method": {"known_error": "These bands' gap is far from HSE06's, which our tests don't cover, and a light band's mass can then be off by a factor of two or more."}}, "run_times": {"this_property": ["r²SCAN single point with band energies, 2 runs (12 atoms, 150 k-points): 17 s (bands at 75 k-points) and 18 s (bands at 78 k-points) on 4 vCPUs (AMD EPYC).", "r²SCAN single point with band energies, 4 runs (12 atoms, 150 k-points): from 8 s (bands at 218 k-points) to 10 s (bands at 320 k-points) on 16 vCPUs (AMD EPYC), summing to 37 s.", "BoltzTraP2, band interpolation and Boltzmann transport (12 atoms, 2 bands, 595 irreducible k-points): 27 s on 4 vCPUs (AMD EPYC).", "Together these used 14 vCPU-minutes."]}}